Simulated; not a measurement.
{"subject": "Diffusion of one W adatom on Al(111) with Bi in a quarter of its top layer", "series": ["Adatoms on Al(111) with Bi in a quarter of its top layer, in which the adatom changes", "W adatoms on Al(111), with a solute in a quarter of its top layer, in which the solute changes"], "substrate": "The cell has Al₆₀Bi₄ and one adatom, in 11.28 × 11.28 Å at 60°, and is 22.4 Å high. It was cut from the fcc crystal (a = 3.990 Å in r²SCAN+rVV10), with close-packed rows along x, and its lowest 32 atoms are held. The added element's arrangement is a chosen model, p(2×2), and wasn't compared with others, such as mixed, clustered or misfitted ones. The clean slab was relaxed in each semilocal method, also from one random shake, which found nothing lower by over 0.02 eV. No other reconstruction was tried, whatever the real face does.", "method": {"r²SCAN+rVV10": "Plane-wave PAW in the DFT code, with a cutoff of 450 eV (the middle of a smooth one), 3 × 3 k-points centred on Γ, Gaussian smearing of 0.15 eV extrapolated to zero, and a dipole correction. Spin is collinear, with a free moment. Each site and saddle is converged to 0.03 eV/Å on DFT's own forces, and each saddle's DFT curvature along its path is negative or nearly zero, unless a doubt says otherwise. Forces had an SCF tolerance of 1e-6 eV an atom, which is looser than the default. Each energy had the default, and the program's search for lower electronic states.", "PBEsol": "Converged in the same way at its own lattice constant (+0.6%), with a cutoff of 420 eV. Its points began at r²SCAN+rVV10's, and it had no search of its own for other sites or paths.", "RPBE": "Converged in the same way at its own lattice constant (+1.9%), with a cutoff of 420 eV. Its points began at r²SCAN+rVV10's, and it had no search of its own for other sites or paths.", "search": "The learned potential PET-MAD-S v1.6.0, corrected to this case's 64 r²SCAN+rVV10 points, proposed the structures. From 8 unlike places it found 0 sites and traced 0 paths between sites. Exchange with the surface's atoms isn't covered. Every energy here is DFT's, but which sites a saddle joins, and the stability of each point in other directions, rest on that corrected potential.", "left_out": "The energies have no zero-point or thermal part, and no spin–orbit coupling. The cell is neutral, and the surface has no defects but those named."}, "known_errors": ["No measurement on a strained, capped, alloyed or partly covered metal was compared. Against 87 measured barriers on flat faces, mostly of metals, r²SCAN+rVV10's median error is 26% (0.08 eV), more often too high than too low, which misses our mark of 20%. Between cases that share an adatom or a substrate and differ by over 0.1 eV, it has the right order in 169 of 186 pairs, with a mean error of 47% of the mean difference. The measurements have errors too, and those of different laboratories sometimes differ severalfold. On the 67 that all three have, the median errors are 25% in r²SCAN+rVV10, 26% in PBEsol and 19% in RPBE.", "Against 26 measured adsorption energies of metal atoms, nearly all on metals, r²SCAN+rVV10's median error is 26% (0.53 eV; always guessing the measured median gives 15%), and it binds too strongly in 21. That misses our mark of 10%.", "A harder search from other starts, begun on another potential, was made for 24 random cases of this sort. It changed none of 31 barriers by over 0.03 eV, and 2 more had a value in only one of the searches. Rearranged structures are only met by chance, and it met one over 0.1 eV below the usual search's lowest in 1 of those cases. In one its lowest site was 1.6 eV (20%) higher.", "In 15 random cases on flat metals, two more layers with a finer k-mesh and more vacuum changed barriers by a mean of 0.01 eV (2% of their mean size) and at most 0.03 eV, and adsorption energies by a mean of 0.04 eV (1% or less of their mean size) and at most 0.14 eV. In 1 case the larger cell gave no barrier. In one more the two cells' lowest sites were unlike structures, 2.8 eV apart.", "In 11 random cases on flat metals, a wider cell changed barriers by a mean of 0.01 eV (3% of their mean size) and at most 0.07 eV, and adsorption energies by a mean of 0.04 eV (1% of their mean size) and at most 0.11 eV. In one more the two cells' lowest sites were unlike structures, 1.1 eV apart."], "meanings": "An adsorption energy is from the clean slab and the free atom, and is negative where the atom binds. A barrier for hopping is the highest saddle on the lowest route that was found from the adatom's lowest site to a copy of it, less that site's energy. A structure counts as rearranged, and not as a site, if an atom of the slab has left its place, or if the adatom lies over 2 Å below where it would touch the slab from above (by covalent radii).", "doubts": ["Some of these results are doubtful; see the notes after them."], "energies_eV": {"adsorption energy in the rearranged structure": {"r²SCAN+rVV10": -8.465, "PBEsol": -8.805, "RPBE": -7.808}}, "not_found": ["r²SCAN+rVV10 has no barrier for hopping in the easiest direction, as the starts that were followed sank or reacted on the learned potential. That is no proof that DFT has no site on the surface."], "agreement_between_methods": ["They agree on the sign of each energy that more than one of them gives."], "sites_and_saddles_in_r²SCAN+rVV10": {"rearranged structure": {"nearest_neighbours_A": "1 Al at 2.62, 2 Al at 2.64, 1 Al at 2.66, 2 Al at 2.67, 1 Al at 2.71, 1 Al at 2.86, 1 Bi at 2.87, 1 Al at 2.99", "height_over_the_clean_slab's_outermost_atom_A": -1.43, "most_displaced_atom_of_the_slab": "Bi, by 1.78 Å, with its neighbours 1 Al at 2.77, 1 Al at 2.81, 1 W at 2.87 Å", "adatom's_Hirshfeld_moment_muB": 0.0, "change_in_the_work_function_eV": 0.07, "atoms_around_the_adatom_A": "W 0.00 0.00 0.00; Al 0.01 1.60 -2.08; Al -1.41 -0.85 -2.06; Al 1.37 -0.92 -2.07; Al -1.27 2.32 0.30; Al 2.64 -0.31 0.24; Al 1.54 2.17 0.27; Al -2.70 0.08 0.20; Al -1.52 -2.40 0.32; Bi 0.11 -1.52 2.44; Al 1.29 -2.69 0.22; Al 2.88 1.54 -2.02; Al -2.84 1.63 -2.09; Al -0.07 -3.36 -2.02"}}, "clean_surface": {"work_function_eV": {"r²SCAN+rVV10": 4.15, "PBEsol": 4.11, "RPBE": 3.92}}, "free_atom": {"moment_muB": {"r²SCAN+rVV10": 6.0, "PBEsol": 6.0, "RPBE": 6.0}, "note": "Each is that method's lowest state, while the real atom has 4 unpaired electrons (by ASE's table)."}, "notes_on_the_results": {"doubts": ["At the rearranged structure an atom far from the adatom has moved by 1.1 Å, so its energy probably depends on the cell's size."]}, "run_times": ["r²SCAN+rVV10 relaxation of a bulk metal in the DFT code (1 atoms): 7 s on 8 vCPUs (AMD EPYC).", "r²SCAN+rVV10 relaxation of a clean slab (64 atoms): 96 s on 16 vCPUs (AMD EPYC).", "search for sites and paths on the learned potential PET-MAD-S v1.6.0 (65 atoms): 719 s on 8 vCPUs (AMD EPYC).", "r²SCAN+rVV10 single points that steer the search in the DFT code, 16 runs (65 atoms): 64 to 183 s each on 16 vCPUs (AMD EPYC 9755, Intel Xeon 6975P-C, Intel Xeon Platinum 8488C).", "search for sites and paths on the learned potential PET-MAD-S v1.6.0, corrected to the DFT points so far, 4 runs (65 atoms): 61 to 1,409 s each on 8 vCPUs (AMD EPYC).", "r²SCAN+rVV10 points that settle a minimum, and its search for lower states, in the DFT code, 5 runs (65 atoms): 194 to 689 s each on 16 vCPUs (AMD EPYC, Intel Xeon).", "r²SCAN+rVV10 points that settle a saddle, and its search for lower states, in the DFT code, 4 runs (65 atoms): 212 to 620 s each on 16 vCPUs (AMD EPYC, Intel Xeon).", "r²SCAN+rVV10 single point of a clean slab, with the search for lower states, in the DFT code (64 atoms): 138 s on 16 vCPUs (AMD EPYC).", "r²SCAN+rVV10 states of a free atom in the DFT code (1 atoms): 31 s on 8 vCPUs (AMD EPYC).", "PBEsol relaxation of a bulk metal in the DFT code (1 atoms): 5 s on 8 vCPUs (AMD EPYC).", "PBEsol relaxation of a clean slab, 2 runs (64 atoms): 11 to 61 s each on 16 vCPUs (AMD EPYC, Intel Xeon).", "PBEsol single point of a clean slab, with the search for lower states, in the DFT code (64 atoms): 86 s on 16 vCPUs (Intel Xeon).", "PBEsol states of a free atom in the DFT code (1 atoms): 13 s on 8 vCPUs (AMD EPYC).", "PBEsol points that settle a minimum, and its search for lower states, in the DFT code (65 atoms): 128 s on 16 vCPUs (Intel Xeon).", "RPBE relaxation of a bulk metal in the DFT code (1 atoms): 6 s on 8 vCPUs (AMD EPYC).", "RPBE relaxation of a clean slab, 2 runs (64 atoms): 11 to 145 s each on 16 vCPUs (AMD EPYC, Intel Xeon).", "RPBE single point of a clean slab, with the search for lower states, in the DFT code (64 atoms): 98 s on 16 vCPUs (AMD EPYC).", "RPBE states of a free atom in the DFT code (1 atoms): 13 s on 8 vCPUs (AMD EPYC).", "RPBE points that settle a minimum, and its search for lower states, in the DFT code (65 atoms): 87 s on 16 vCPUs (Intel Xeon)."]}